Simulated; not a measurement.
{"formula": "ErMn2Si2", "space_group": "I4/mmm", "property": "plasma frequency and Fermi velocity", "method": {"name": "r²SCAN", "program": "Our DFT code and BoltzTraP2 26.3.1", "known_error": "In our tests on 28 metals, its plasma frequencies missed the measured ones by 13% in the median and were mostly too high, most of all in the magnets Fe and FeSn, at 1.7 and 2.6 times the measured."}, "notes": ["BoltzTraP2 interpolated the bands from 140 irreducible k-points. The sums over the Fermi surface are at 300 K, without spin–orbit coupling. The plasma frequency is Drude's, unscreened. All electrons are taken to have one mean free path λ, which isn't calculated. Correlations that make electrons heavier are left out.", "These are the figures of the magnetic order that is given, and can change much with that order.", "The remaining notes are on the crystal's structure and ground state.", "Er is calculated as trivalent, with its 4f electrons held in the core, so their moment and levels are left out. Its PAW file is pslibrary's, regenerated with an added f projector that was set by agreement with VASP.", "r²SCAN can give a metal moments that are too large, or that the real one lacks, and can choose the wrong order."], "structure": {"cell": {"a": 3.855, "c": 10.426}, "sites": [["Er", "2a", 0, 0, 0], ["Mn", "4d", 0, 0.5, 0.25], ["Si", "4e", 0, 0, 0.3832]], "relaxed_in": "r²SCAN", "starting_structure": "a calculated one from the Materials Project"}, "values": {"plasma_frequency_eV": 3.37, "rms_fermi_velocity_1e5_m_per_s": 4.3, "resistivity_times_mean_free_path_1e-16_ohm_m2": 18.9, "lowest_plasma_frequency_eV": 3.25, "highest_plasma_frequency_eV": 3.6, "resistivity_times_mean_free_path_along_best_axis_1e-16_ohm_m2": 17.7, "resistivity_times_mean_free_path_along_worst_axis_1e-16_ohm_m2": 19.6}, "ground_state": {"method": "r²SCAN", "program": "our DFT code", "energy_above_hull_meV_per_atom": 0, "magnetic_order_without_4f_moments": "antiferromagnetic"}, "notes_on_the_results": {"notes": ["The plasma frequency is 3.25 eV in the ab plane and 3.60 along c, with a root mean square of 3.37.", "The resistivity times λ is 19.6 × 10⁻¹⁶ Ω m² in the ab plane and 17.7 along c, with a harmonic mean of 18.9."]}, "run_times": {"this_property": ["Our DFT code, r²SCAN single point with band energies, 3 runs (10 atoms, 588 k-points, spin-polarised): from 9 s (bands at 56 k-points) to 24 s (bands at 320 k-points) on 16 vCPUs, summing to 49 s.", "BoltzTraP2, band interpolation and Boltzmann transport, 2 runs (10 atoms, 10 bands): 4 s (56 irreducible k-points) and 5 s (140 irreducible k-points) on 4 vCPUs (AMD EPYC).", "Together these used 14 vCPU-minutes."]}}